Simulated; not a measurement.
{"defect": "H in place of O", "place": "1.3 Å from the electrode's outer plane at interface 1", "stack": "amorphous SiO₂ between Ru(0001) electrodes with 1.1 more O per nm²", "series": ["H in place of O, in a stack of amorphous SiO₂ between Ru(0001) electrodes with 1.1 more O per nm², by its depth", "Impurities in place of O at interface 1, in a stack of amorphous SiO₂ between Ru(0001) electrodes with 1.1 more O per nm², by the element", "H in place of O at the interface, for amorphous SiO₂ between electrodes, by the electrode"], "model": "The clean cell has 185 atoms and an area of 95 Å², with sides of 9.8 and 9.8 Å. It repeats the electrode and the oxide with no vacuum, so it's a shorted capacitor with two interfaces, whose outer planes of metal are 21.1 Å apart. The electrode is 5 atomic planes of hcp Ru(0001). It has r²SCAN's lattice. The oxide has 1 O atom beyond its formula for each interface. The learned potential PET-MAD melted the oxide and cooled it over 19 ps to its bulk's density, with springs that kept the electrode whole, the silica fully bonded and the layers from mixing. r²SCAN took the lowest of 2 such stacks, tried 14 local disturbances on it (none of the last round lowered it by over 0.06 eV), and relaxed its atoms and period. A later switch of two bonds lowered it by 0.7 eV, and is included. It is one model, and a real interface has many structures. A barrier comes from a straight line through the oxide's inner potentials, extended towards the metal, though in a glass they can bend. ", "method": "Plane-wave PAW DFT, with waves that fade out about a cutoff of 510 eV and end at 561, a shifted 2×2×1 k-mesh and 0.2 eV of Gaussian smearing, extrapolated to none. The meta-GGA r²SCAN relaxed all the atoms. The screened hybrid HSE06, the meta-GGA LAK and the GGA PBEsol are single points on its structures. Each functional's last run had a search for lower electronic states, and a free spin unless a note says otherwise. A hybrid gives the oxide the widest gap of these, and is the least suited to the metal. The learned potential PET-MAD relaxed 14 starts at this site. r²SCAN relaxed 3 of the resulting forms. Before r²SCAN's lowest form was chosen, another learned potential relaxed 64 distortions of the best so far, and r²SCAN relaxed 2 of the new forms that it gave. The lattice is the clean stack's. Every formation energy includes r²SCAN's step to a 4×4×1 mesh, which is −0.08 eV. The oxide's band edges are its bulk's in the same functional, lined up by the potential at its inner atoms. A glass's lie in the tails of its bands. The cell is neutral, so any charge on the defect comes from the electrodes, whose Fermi level sets it. Every value is for this cell's 10.5 × 10¹³ defects per cm², with no correction to a lone defect. Inside the oxide that density favours smaller charges, lowers a positive defect's levels and raises a negative one's. No value has vibrations or temperature.", "known_errors": "Against 10 measured barriers for electrons, in stacks with stoichiometric interfaces, HSE06 was 1.34 eV off on average (42% of their size), mostly too low. That failed our check, as it did no better between like cases than predicting no change. Against 8 measured barriers for electrons, in stacks with oxidised interfaces, HSE06 was 0.80 eV off on average (25% of their size), mostly too low. That failed our check, as it did no better between like cases than predicting no change. A defect's shift of the barrier had the measured sign in 9 of 9 cases in HSE06, as a median over sites, though 7 of those medians were under 0.1 eV. No formation energy or size of a shift was checked. Where this model's barriers differ from a real gate's, a defect inside the oxide can take another charge there, and its energy differs by about its charge times that. In r²SCAN, doubling the cell's area (at one k-point) lowered the formation energies of charged defects inside the oxide by 0.07 to 0.21 eV in HfO₂ (four cases, averaging 3.5% of their mean size) and by 0.4 to 0.5 eV in SiO₂ (three, 23%). It moved two in amorphous Al₂O₃ by −0.1 and +0.7 eV, the second of which had rebuilt the small cell's glass, and two at an interface by up to 0.06 eV. A harder search, from other random starts, agreed within 0.02 eV in 22 of 23 sampled cases, and lowered one O vacancy in a glass by 1.4 eV (23%). Both used only PET-MAD. Further starts from another learned potential lowered 5 of 50 cases by over 0.1 eV, by a median of 0.4 eV (19%) and up to 4.8, and the method says whether this case had those. No search annealed, so a lower form can still be missed, above all in a glass.", "notes": ["The barrier's shift is this form's, and not the defect's in general. In r²SCAN another form, in which no atom has left its site, is 0.10 eV higher, and at this cell's density shifts it by −0.02 eV instead of +0.08.", "With a free spin HSE06 makes a false magnet of this electrode (0.32 μB on its average atom), so its values here have no spin."], "conventions": "A formation energy exchanges atoms with H₂ molecules and O₂ molecules. Edges and peaks count from the Fermi level, and the near atoms' places from the defect, with z rising through the oxide from interface 1 to 2. The barrier runs from the Fermi level to the oxide's conduction edge. The bands' shift fades towards a far electrode because the two are shorted. The barrier's shift follows that of the bands back to the nearer interface, and a positive one raises the electrode's effective work function. A peak is one in the density of Kohn–Sham states on the oxide's atoms near the defect, between −5 and +2.8 eV, and isn't a charge transition level. An orbital of both spins that lay wholly on those atoms would count as two states.", "the_site_in_the_clean_stack_in_r²SCAN": [{"atom": "O181", "bonds_angstrom": ["Si 1.61", "Ru 1.99"], "bader_charge": -1.39}], "electron_barrier_of_the_clean_interface_eV": {"HSE06": 3.34, "LAK": 2.76, "r²SCAN": 3.07, "PBEsol": 2.79}, "agreement_of_the_functionals": {"formation_energy": "the same sign in all, with a spread of 0.41 eV, or 15% of its mean size", "shift_of_the_barrier": "the same sign in all, with a spread of 0.03 eV, or 36% of its mean size"}, "relaxed_structure": {"r²SCAN": {"bonds_angstrom": {"H186": {"Ru71": 1.8, "Ru68": 1.96, "Ru72": 1.98}}, "new_bonds_between_host_atoms_angstrom": {"Ru71–Si127": 2.49}, "largest_move_of_a_host_atom_angstrom": {"within 5 Å": 0.38, "beyond": 0.32}, "near_atoms_angstrom": {"H186": [0.0, 0.0, 0.0], "Ru71": [-0.41, 1.46, -0.97], "Ru68": [1.5, -0.51, -1.15], "Ru72": [-1.12, -1.16, -1.15], "Si127": [-0.59, 2.77, 1.14], "Ru67": [2.28, 2.11, -1.16], "Ru75": [-3.04, 0.79, -1.15], "Ru69": [0.77, -3.07, -1.19], "O139": [0.84, 2.8, 2.0], "Ru54": [1.11, 1.01, -3.21], "Ru58": [-1.51, 0.35, -3.22], "Ru55": [0.37, -1.58, -3.21], "O184": [-1.83, 2.65, 2.25], "Ru74": [-2.22, 3.43, -1.15], "Ru70": [0.36, 4.07, -1.19], "Ru64": [4.12, 0.15, -1.16], "Ru61": [-3.77, -1.79, -1.16]}}}, "other_minima_without_the_electronic_search": {"r²SCAN": [{"eV_higher": 0.1, "bonded_to": "one Ru"}, {"eV_higher": 0.13, "bonded_to": "three Ru"}]}, "electrons": {"HSE06": {"oxide_edges_nearest_the_defect_in_the_clean_stack_eV": {"valence": -4.13, "conduction": 3.34}, "those_edges_as_the_layer_of_defects_shifts_them_eV": {"valence": -4.04, "conduction": 3.43}, "peaks_that_it_adds_in_that_gap": [{"eV": -2.8, "state": "filled", "states_on_the_near_atoms": 0.5, "mostly_on": ["H186", "Si127"]}], "bader_electrons_gained_by_the_electrode": 0.35, "bader_charges": {"H186": -0.26, "Ru71": -0.14, "Ru68": 0.02, "Ru72": 0.03}, "their_changes_from_the_clean_stack": {"Ru71": -0.42, "Ru68": 0.05, "Ru72": 0.04}, "shift_of_the_oxide's_bands_eV_by_distance_from_that_interface": {"5 Å": 0.08, "8 Å": 0.08, "11 Å": 0.08, "14 Å": 0.08, "17 Å": 0.06}}, "LAK": {"oxide_edges_nearest_the_defect_in_the_clean_stack_eV": {"valence": -3.46, "conduction": 2.76}, "those_edges_as_the_layer_of_defects_shifts_them_eV": {"valence": -3.38, "conduction": 2.84}, "peaks_that_it_adds_in_that_gap": [{"eV": -2.78, "state": "filled", "states_on_the_near_atoms": 0.5, "mostly_on": ["Si127", "H186", "O139", "O184"]}], "bader_electrons_gained_by_the_electrode": 0.25, "bader_charges": {"H186": -0.33, "Ru71": -0.07, "Ru68": 0.04, "Ru72": 0.04}, "their_changes_from_the_clean_stack": {"Ru71": -0.37, "Ru68": 0.07, "Ru72": 0.07}, "spin_on_the_near_atoms_muB": 0.0, "shift_of_the_oxide's_bands_eV_by_distance_from_that_interface": {"5 Å": 0.07, "8 Å": 0.07, "11 Å": 0.08, "14 Å": 0.07, "17 Å": 0.06}}, "r²SCAN": {"oxide_edges_nearest_the_defect_in_the_clean_stack_eV": {"valence": -3.29, "conduction": 3.07}, "those_edges_as_the_layer_of_defects_shifts_them_eV": {"valence": -3.21, "conduction": 3.15}, "peaks_that_it_adds_in_that_gap": [{"eV": -2.41, "state": "filled", "states_on_the_near_atoms": 0.5, "mostly_on": ["H186", "Si127"]}], "bader_electrons_gained_by_the_electrode": 0.31, "bader_charges": {"H186": -0.27, "Ru71": -0.12, "Ru68": 0.03, "Ru72": 0.03}, "their_changes_from_the_clean_stack": {"Ru71": -0.4, "Ru68": 0.06, "Ru72": 0.05}, "spin_on_the_near_atoms_muB": 0.0, "shift_of_the_oxide's_bands_eV_by_distance_from_that_interface": {"5 Å": 0.08, "8 Å": 0.08, "11 Å": 0.08, "14 Å": 0.08, "17 Å": 0.06}}, "PBEsol": {"oxide_edges_nearest_the_defect_in_the_clean_stack_eV": {"valence": -2.84, "conduction": 2.79}, "those_edges_as_the_layer_of_defects_shifts_them_eV": {"valence": -2.75, "conduction": 2.88}, "peaks_that_it_adds_in_that_gap": [{"eV": -2.32, "state": "filled", "states_on_the_near_atoms": 0.6, "mostly_on": ["H186", "Si127", "O139", "O184"]}], "bader_electrons_gained_by_the_electrode": 0.34, "bader_charges": {"H186": -0.22, "Ru71": -0.14, "Ru68": 0.02, "Ru72": 0.02}, "their_changes_from_the_clean_stack": {"Ru71": -0.41, "Ru68": 0.05, "Ru72": 0.04}, "spin_on_the_near_atoms_muB": 0.0, "shift_of_the_oxide's_bands_eV_by_distance_from_that_interface": {"5 Å": 0.09, "8 Å": 0.09, "11 Å": 0.09, "14 Å": 0.08, "17 Å": 0.06}}}, "run_times": ["search of the defect's forms with the learned potential PET-MAD (185 atoms): 273 s on 16 vCPUs (AMD EPYC).", "relaxation with r²SCAN, 7 runs (185 atoms): 163 to 387 s each on 16 vCPUs (AMD EPYC).", "single point with r²SCAN, 4 runs (185 atoms): 195 to 1,029 s each on 16 vCPUs (AMD EPYC).", "relaxations with a learned potential, and not DFT (185 atoms): 4 s on one shared H100.", "single point with HSE06 (185 atoms): 1,002 s on one H200.", "single point with HSE06, 2 runs (185 atoms): 46 to 47 s each on one H100.", "single point with LAK, 2 runs (185 atoms): 747 to 1,996 s each on 16 vCPUs (AMD EPYC).", "single point with PBEsol, 2 runs (185 atoms): 274 to 598 s each on 16 vCPUs (AMD EPYC)."]}